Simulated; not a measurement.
{"formula": "MnCr4Te8", "space_group": "R-3m", "property": "orbital make-up of the electronic states", "method": {"name": "r²SCAN+rVV10, with Löwdin's projections of the states", "program": "our DFT code", "known_error": "In our tests on 61 crystals, our DFT code and VASP agreed within 0.05 eV on a centre and 1 point on a share nine times in ten, but another choice of orbitals often changes a share by 10 to 60% of itself, and typically moves a centre by 0.1 eV, or by 0.3 for an early metal's d and 0.7 for a metal's p."}, "notes": ["Our DFT code projects the states on free atoms' orbitals, made orthogonal by Löwdin's method, and our own script averages over energy, so counts and shares are approximate.", "A shell's centre is the mean energy of the middle 80% of its filled states, over all its element's atoms, and its marks are the means around their 10% and 90% points. Its count includes its share of the bonds, so a formally empty shell has one too.", "Energies are from the Fermi level, and states are counted down to −12 eV, or −17 for Cr 3d, Te 5s and Te 5p. A shell may have gaps between its marks, so its centre is a mean and needn't be a level. Weight in a distant band can pull a mark far out, and the centre too.", "Densities of states are of both spins, and are converged to about 5%, except beside narrow peaks and in dips. Those at the Fermi level are averaged over about 0.1 eV, so beside a steep edge they take in its tail.", "The rest of the states lies in shells that aren't named, such as most elements' outer s, or in no orbital, as between the atoms. Most metals' empty p shells aren't projected on, so their neighbours' counts and shares take in part of that weight.", "These states are calculated without spin–orbit coupling, which would split Te 5p.", "The remaining notes are on the crystal's structure and ground state.", "r²SCAN+rVV10 can give a metal moments that are too large, or that the real one lacks, and can choose the wrong order."], "values": {"filled_shells": {"Mn 3d": {"electrons_per_atom": 5.4, "centre_eV": -3.58, "lower_mark_eV": -4.6, "upper_mark_eV": -1.8}, "Cr 3d": {"electrons_per_atom": 4.9, "centre_eV": -1.99, "lower_mark_eV": -4.1, "upper_mark_eV": -0.9}, "Te 5s": {"electrons_per_atom": 1.8, "centre_eV": -11.06, "lower_mark_eV": -12.0, "upper_mark_eV": -8.2}, "Te 5p": {"electrons_per_atom": 4.4, "centre_eV": -2.65, "lower_mark_eV": -4.7, "upper_mark_eV": -0.8}}, "states_at_the_fermi_level_per_eV_per_atom": 0.32, "mean_states_per_eV_per_atom_in_ranges_from_the_fermi_level": {"−1.5 to 0 eV": 0.83, "−0.3 to 0 eV": 0.34, "0 to 0.3 eV": 0.3, "0 to 1.5 eV": 0.27}, "shares_at_the_fermi_level_percent": {"Te 5p": 72, "Cr 3d": 19, "Mn 3d": 3, "Te 5s": 2, "the rest": 4}, "states_at_the_fermi_level_per_eV_per_atom_of_its_element": {"Mn 3d": 0.12, "Cr 3d": 0.2, "Te 5s": 0.008, "Te 5p": 0.37}}, "structure": {"cell": {"a": 7.777, "c": 19.468}, "sites": [["Mn", "3a", 0, 0, 0], ["Cr", "3b", 0, 0, 0.5], ["Cr", "9d", 0.5, 0, 0.5], ["Te", "6c", 0, 0, 0.2465], ["Te", "18h", 0.1657, 0.8343, 0.0868]], "relaxed_in": "r²SCAN+rVV10", "starting_structure": "a calculated one from the Alexandria database"}, "ground_state": {"method": "r²SCAN+rVV10", "program": "our DFT code", "energy_above_hull_meV_per_atom": 24, "magnetic_order": "ferromagnetic"}, "notes_on_the_results": {"notes": ["Within 1.5 eV of the Fermi level the density of states, per eV and atom and averaged over about 0.1 eV, is highest (1.89) at the lower end of that range. Within 1.5 eV of the Fermi level it is lowest (0.13) at +0.90 eV."]}, "run_times": {"this_property": ["Our DFT code, r²SCAN+rVV10 single point with density of states (13 atoms, 6×6×6 k-mesh, 11×11×11 k-mesh for the density of states, spin-polarised): 80 s on 16 vCPUs (AMD EPYC)."]}}